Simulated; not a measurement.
{"formula": "AlO(OH)", "space_group": "Pmn2_1", "property": "the elastic constants, and the bulk, shear and Young's moduli", "method": {"name": "small strains, starting from the crystal as relaxed in rVV10", "program": "VASP 6.6.1", "run_in": "rVV10", "as_run": ["VASP strained the relaxed crystal, in rVV10."], "in_general": "The cell is strained slightly along each independent direction, its atoms are relaxed, and the elastic constants are read from the stresses, in the ground state's own method and magnetic order. The moduli are Hill's means for a dense polycrystal at 0 K. They say how a perfect crystal gives at first, and nothing of when it yields or breaks. Our DFT code, VASP or ABINIT gives the forces and stresses, and our own scripts fit the constants to them. Outside our DFT code they also relax the atoms, and they correct VASP's stress for its cutoff."}, "notes": ["VASP strained the relaxed crystal, in rVV10."], "values": {"bulk_modulus_in_GPa": 154, "shear_modulus_in_GPa": 127, "Young's_modulus_in_GPa": 299}, "structure": {"cell": {"a": 2.871, "b": 4.287, "c": 4.788}, "sites": [["Al", "2a", 0, 0.221, 0], ["O", "2a", 0, -0.0002, 0.3401], ["O", "2a", 0, 0.5031, 0.6438], ["H", "2a", 0, 0.3111, 0.517]], "relaxed_in": "rVV10", "starting_structure": "a measured one from the Crystallography Open Database"}, "notes_on_the_results": {"notes": ["Elastic constants in GPa (atoms relaxed under strains of about 1%, x along a and y in the plane of a and b): C₁₁ = 392, C₁₂ = 70.9, C₁₃ = 99.7, C₂₂ = 304, C₂₃ = 34.4, C₃₃ = 305, C₄₄ = 143, C₅₅ = 118, C₆₆ = 113.", "A polycrystal, by Hill's mean: bulk modulus 154 GPa, shear modulus 127 GPa, Young's modulus 299 GPa, Poisson's ratio 0.18."]}, "run_times": {"this_calculation": ["The learned potential PET-OMat, finite-difference Hessian to precondition DFT's relaxation, 7 runs (8 atoms): 10 to 12 s each on 4 vCPUs (AMD EPYC), summing to 80 s.", "VASP, rVV10 relaxation in a fixed cell for the elastic constants, 7 runs (8 atoms, 320 k-points): from 32 s (2 steps) to 87 s (3 steps) on 16 vCPUs, summing to 7.7 min.", "Together these used 2.1 vCPU-hours."]}}